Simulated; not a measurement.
{"material": "amorphous Zr₆₂Ti₃₈", "nominal_atomic_percent": {"Ti": 38.0, "Zr": 62.0}, "how_its_cells_were_made": "The learned potential PET-MAD-S 1.6 cooled 6 melts of about 100 atoms (starting temperature 1600 to 1800 K) at 43 to 130 K/ps, with its pressure corrected to DFT's, to 45% of their starting temperature, and then to 300 K in a few ps. VASP, in r²SCAN at one k-point, without spin, then relaxed each glass's atoms and volume at 0 K. So fast a quench leaves more disorder than a real glass has, and the composition may really crystallise or unmix.", "cell": "Number 3 of 3. One cell's values scatter about the glass's.", "atoms_in_the_cell": {"Ti": 38, "Zr": 62}, "structure": {"method": "A learned potential's quench, relaxed in r²SCAN by VASP.", "cubic_cell_side_angstrom": 12.819, "positions_angstrom": {"Ti": [[4.98, 9.55, 3.41], [11.01, 4.87, 3.13], [1.78, 9.49, 7.41], [12.56, 7.46, 7.07], [7.98, 6.7, 6.52], [8.32, 5.3, 9.81], [8.32, 8.19, 1.85], [8.87, 6.56, 3.97], [9.76, 9.52, 0.06], [2.56, 11.18, 2.85], [2.27, 10.63, 0.19], [2.27, 3.34, 2.47], [10.26, 8.15, 5.71], [6.16, 3.59, 9.53], [4.93, 11.32, 1.17], [11.65, 1.53, 12.06], [3.83, 2.62, 4.54], [3.37, 11.58, 8.41], [9.33, 12.7, 3.96], [5.37, 7.67, 5.83], [11.86, 12.72, 6.02], [9.43, 9.96, 10.18], [7.32, 11.97, 5.93], [12.17, 12.11, 3.31], [4.33, 8.75, 8.3], [4.2, 0.55, 6.47], [3.75, 1.16, 1.83], [0.95, 12.19, 7.92], [2.44, 11.44, 5.65], [8.11, 4.04, 7.31], [4.9, 10.44, 6.24], [1.09, 0.2, 10.79], [11.4, 7.95, 10.98], [12.47, 3.07, 1.47], [10.33, 12.12, 1.34], [8.92, 7.06, 11.91], [9.8, 10.84, 6.21], [4.29, 3.48, 7.21]], "Zr": [[4.33, 10.05, 11.04], [1.19, 8.0, 12.31], [6.51, 0.74, 10.89], [9.8, 7.57, 8.62], [6.27, 5.66, 11.86], [3.01, 8.26, 1.83], [11.55, 2.04, 4.05], [1.09, 7.28, 9.45], [0.84, 4.29, 4.87], [0.81, 0.29, 1.08], [11.45, 0.19, 9.14], [3.87, 7.11, 10.9], [0.34, 2.71, 9.82], [6.74, 0.97, 1.18], [9.66, 2.1, 1.73], [9.28, 1.34, 6.38], [6.56, 1.51, 7.59], [7.22, 10.79, 12.05], [11.71, 9.97, 8.36], [2.7, 8.51, 4.86], [11.02, 7.1, 1.13], [12.73, 10.04, 5.26], [4.79, 2.92, 12.22], [10.32, 9.81, 3.21], [3.42, 5.63, 3.86], [5.99, 11.37, 8.94], [7.91, 3.14, 12.0], [2.94, 6.25, 6.99], [11.14, 5.08, 9.44], [12.62, 7.2, 4.23], [10.7, 5.3, 6.17], [8.31, 5.16, 1.47], [7.62, 9.3, 4.62], [0.14, 9.59, 1.86], [5.1, 12.33, 3.86], [11.9, 11.04, 11.88], [0.72, 4.76, 7.88], [7.61, 9.38, 7.57], [9.23, 0.18, 11.77], [5.52, 3.66, 2.33], [9.35, 2.44, 9.5], [3.15, 4.41, 9.8], [3.73, 12.81, 11.94], [0.87, 5.88, 1.91], [1.88, 2.58, 12.45], [11.71, 2.62, 7.1], [10.63, 4.39, 12.38], [8.73, 12.25, 8.65], [7.63, 11.15, 2.22], [6.11, 4.79, 5.3], [1.8, 2.0, 7.08], [1.55, 0.96, 4.2], [5.8, 6.05, 8.36], [3.73, 1.53, 9.41], [6.78, 8.25, 10.24], [8.78, 3.73, 4.31], [6.73, 1.78, 4.55], [6.01, 6.8, 2.97], [1.39, 10.27, 10.18], [5.79, 8.38, 0.37], [3.54, 5.47, 0.66], [0.64, 5.22, 11.68]]}}, "density": {"method": "The volume that VASP's r²SCAN gave after the learned potential's quench.", "known_error": "Against 31 measured amorphous metals it was 3% high on average, and its root-mean-square error in a change was 9%.", "g_per_cm3": 5.89}, "resistivity": {"method": "Calculated by the Kubo–Greenwood formula, in r²SCAN without spin, by our plane-wave PAW DFT code, at 500 eV on a shifted 3×3×3 mesh. The formula's delta function is broadened to a half-width of 0.1 eV at 1/e of its height. The conductivity is averaged over the axes. The structure is VASP's relaxed one, with no thermal motion, so the temperature enters only by the Fermi function. Spin–orbit coupling, localisation beyond the cell, and a real sample's impurities, voids and surfaces are left out.", "known_error": "It narrowly missed our bar on 93 measured amorphous metals with under 40% of Mn, Fe and Co. It was about 10% low on average, and the root-mean-square error of the logarithm was 26% (32% among films), against 53% for one constant. By a split made afterwards, the 71 that are based on transition metals give 21% against 28%, with 83% of clearly different pairs in the right order, where our bar is 85%. All ten that measure over 300 µΩ cm came out at 0.4 to 0.7 of that. Only one of the 93 held nitrogen, and none was a boride or phosphide of an early transition metal.", "cautions": ["Some of these results are doubtful; see the notes after them."], "at_300_k_microohm_cm": 162.0, "at_other_broadenings_microohm_cm": {"0.05 eV": 166.0, "0.2 eV": 152.0, "0.4 eV": 143.0}, "notes_on_the_results": {"cautions": ["In this cell, Bragg reflections are stronger than in most of our glasses, and such partial order can lower the resistivity.", "Among the checked alloys that were calculated at 100 to 200 µΩ cm, one constant did as well as this method (22%), so a small difference from another such alloy may not be real."]}}, "density_of_states": {"method": "Our sums over the same levels, in r²SCAN without spin, by our plane-wave PAW DFT code, each broadened by exp(−x²/s²) with s = 0.15 eV, and counting both spins.", "known_error": "It wasn't checked against measurements. A measured Sommerfeld coefficient is larger than the bare one, by the electrons' coupling to vibrations and spins.", "at_the_fermi_level_per_ev_and_atom": 1.2}, "run_times": ["r²SCAN ground state and Kubo–Greenwood sums in our DFT code (100 atoms): 472 s on 16 vCPUs (AMD EPYC)."]}